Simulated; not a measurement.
{"formula": "Y2ZnGa", "space_group": "Fm-3m", "property": "optical response and colour of a metal", "method": {"name": "r²SCAN", "program": "dft", "known_error": "In our tests on 21 metals, its reflectance near 633 nm missed the measured one by 4 percentage points in the median, but by 19 to 28 in copper, TiN and AuAl₂, and in an earlier test by 38 in VN."}, "notes": ["The spectrum is that of independent particles, without local fields or spin–orbit coupling. The free electrons' damping isn't calculated, but taken as 0.1 eV. The transitions between bands are smeared by 0.1 eV, and their lifetimes, which would smooth peaks and dips, are left out.", "A reflectance is a flat surface's at normal incidence, and the colour is that of its mirror reflection in daylight. They and ε are means over polarisations. The film is free-standing and has that mean ε, and the sunlight is AM1.5G. The sphere is far smaller than the wavelength, and a value for a range is a mean over photon energy.", "The lowest plasmon is taken as the first energy at which ε₁ rises through zero with an ε₂ under 2, or under 5 if that zero is sharp. The strongest peak of energy loss can lie far higher. Over 8 eV ε₁ often grazes zero, so the plasmon can be many eV wide, and another zero could have counted. Its energy hasn't been tested against measurement."], "structure": {"cell": {"a": 7.124}, "sites": [["Y", "8c", 0.25, 0.25, 0.25], ["Zn", "4a", 0, 0, 0], ["Ga", "4b", 0.5, 0.5, 0.5]], "relaxed_in": "r²SCAN", "starting_structure": "a calculated one from the Materials Project"}, "values": {"unscreened_plasma_energy_of_free_electrons_eV": 3.76, "lowest_plasmon_eV": 13.37, "interband_onset_eV": 0.41, "reflectance_percent": {"450 nm": 55, "550 nm": 56, "633 nm": 55, "650 nm": 55}, "permittivity_at_633_nm": {"ε1": 3.4, "ε2": 25}, "interband_ε2": {"0.5 eV": 7.6, "0.75 eV": 16, "1 eV": 12, "1.25 eV": 25, "1.5 eV": 32, "2 eV": 25, "3 eV": 17, "5 eV": 6.8}, "colour_CIELAB": {"L*": 79, "a*": 0, "b*": 0, "C*": 0}, "sunlight_absorbed_by_an_opaque_piece_percent": 45, "daylight_through_a_10_nm_film_percent": 19, "absorption_of_a_small_sphere_in_water_um2_per_um3": {"400 to 700 nm": 12, "700 to 1350 nm": 3.6}, "mean_interband_ε2_from_800_to_2500_nm": 20}, "ground_state": {"method": "r²SCAN", "program": "dft", "energy_above_hull_meV_per_atom": 30, "magnetic_order": "none"}, "notes_on_the_results": {"notes": ["The mean ε₁ first rises through zero at 0.81 eV, but with an ε₂ of 14 that is too damped to count as a plasmon. The lowest zero that is sharp, or has little loss, is the plasmon at 13.37 eV.", "Up to 8 eV, the mean ε₂ of the transitions between bands has 5 peaks, of which the lowest in energy and the most prominent are 23 at 0.7 eV, 32 at 1.5 eV, 11 at 3.9 eV and 7.8 at 6.3 eV. It first reaches 1 at 0.41 eV. A clear window, in which it stays under 1 just above the plasmon, is looked for only where the plasmon lies under 5 eV.", "Between 0.5 and 5 eV, a small sphere of it in water absorbs with its most prominent peak at 4.58 eV, where its cross-section for each volume is 109 μm² per μm³ and ε is −3.1 + 4.5i. The sphere's plasmon needs ε₁ near −3.5 and a small ε₂."]}, "run_times": {"this_property": ["r²SCAN single point with independent-particle optics (4 atoms, 9×9×9 k-mesh, 62 bands, k·p interpolation between the k-points): 25 s on 4 vCPUs (AMD EPYC)."]}}